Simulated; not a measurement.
{"material": "amorphous Si₈₁La₁₉ oxide", "family": "silicate glasses and oxynitrides", "design": {"base": "Si", "second": "La", "second_percent": 19, "third": null, "third_percent": 0, "fourth": null, "fourth_percent": 0, "nitrogen": 0}, "nominal_atomic_percent": {"La": 6.54, "O": 65.58, "Si": 27.88}, "method": "The learned potential PET-MAD-S 1.6 cooled 6 melts of about 99 atoms (starting temperature 3800 to 4400 K) at 84 to 97 K/ps, with its pressure corrected to DFT's, to 45% of their starting temperature, and then to 300 K in a few ps. r²SCAN+rVV10 then relaxed each glass's atoms and volume at 0 K. Springs kept the hot anions from pairing. So fast a quench leaves more disorder than a real glass has, and the composition may really crystallise or unmix. VASP then calculated the cells in r²SCAN+rVV10 at one k-point, without spin. A cell counts as relaxed if no force is over 0.15 eV/Å. A learned potential proposes how the ions follow a strain or a field, and directions in which it slides are pinned. That can leave one cell's modulus a fifth too high. The moduli are Voigt's averages, an upper bound. Neighbours are counted within 1.32 times the cation's usual distance to its three nearest anions, and their means are over the cations. The mean bond length averages each kind of bond's median. The formation energy is from the elements' crystals and molecules, whose runs had their own cutoff and k-meshes, with no correction. ε∞ and the Born charges are plain r²SCAN's. The spectrum is VASP's r²SCAN+U, with a U of 3 eV on La's 4f shell, in Dudarev's form. It is of independent electrons on a 2×2×2 mesh, with the empty bands raised by HSE06's shift from r²SCAN+U's levels. Tauc's line is fitted where α is 30,000 to 200,000 per cm, and no gap is given where it ends well below the cells' lowest transitions. The index is at 633 nm, from ε∞ in a finite field, with that spectrum's dispersion.", "check_against_measurements": {"summary": "Against measurements on dense films and bulk glasses of oxides and oxynitrides, this method's mean error, and its root-mean-square error in a change, were: density 1% low and 5% (45 cases); Young's modulus 18% low and 21% (29 cases); index 1% high and 3% (34 cases); dielectric constant κ 3% low and 37% (76 cases); Tauc gap 13% low and 23% (31 cases, and 1 with no value). Over amorphous materials of all sorts, they were 1% high and 2% for 50 bond lengths, and 1% high and 13% for 53 coordination numbers. No formation energy or thermal conductivity was compared. Those cases had no U on La, so the Tauc gap and the index with it haven't been compared with measurements.", "properties": {"density": {"bar": "met", "least_change_taken_as_resolved": "12%"}, "Young's modulus": {"bar": "missed, with an error in a change of 21% (23% among films), against a bar of 11% and 64% for predicting no change", "least_change_taken_as_resolved": "26%"}, "refractive index": {"bar": "missed, with an error in a change of 4.1% among films, against a bar of 3.5% and 19% for predicting no change", "least_change_taken_as_resolved": "7%"}, "dielectric constant κ": {"bar": "missed, with an error in a change of 37% (45% among films), against a bar of 15% and 90% for predicting no change", "least_change_taken_as_resolved": "45%"}, "Tauc gap": {"bar": "missed, with an error in a change of 23%, against a bar of 9% and 39% for predicting no change", "least_change_taken_as_resolved": "26%"}, "mean bond length": {"bar": "missed, with an error in a change of 2.7% among films, against a bar of 2% and 22% for predicting no change", "least_change_taken_as_resolved": "4%"}, "mean coordination number": {"bar": "missed, with an error in a change of 13% (15% among films), against a bar of 10% and 69% for predicting no change", "least_change_taken_as_resolved": "17%"}}}, "density_g_per_cm3": {"mean": 3.137, "standard_error": 0.053, "cells": 6}, "youngs_modulus_gpa": {"mean": 65.886, "standard_error": 4.285, "cells": 6}, "refractive_index": {"mean": 1.606, "standard_error": 0.01, "cells": 4}, "static_dielectric_constant": {"mean": 6.957, "standard_error": 0.574, "cells": 4}, "tauc_gap_ev": {"mean": 6.583, "standard_error": 0.121, "cells": 4}, "mean_coordination": {"mean": 4.515, "standard_error": 0.048, "cells": 6}, "mean_bond_length_angstrom": {"mean": 1.874, "standard_error": 0.017, "cells": 6}, "formation_energy_ev_per_atom": {"mean": -3.113, "standard_error": 0.007, "cells": 6}, "reuss_lower_bound_on_youngs_modulus_gpa": 59.248, "neighbours": {"La": {"O": {"number": 6.711, "median_distance_angstrom": 2.526}}, "O": {"La": {"number": 0.656, "median_distance_angstrom": 2.526}, "Si": {"number": 1.712, "median_distance_angstrom": 1.624}}, "Si": {"O": {"number": 4.012, "median_distance_angstrom": 1.624}}}, "spectrum": {"note": "Near and below the gap it includes the defect states that so fast a quench leaves.", "photon_energy_ev": [5.6, 6.1, 6.6, 7.1, 7.6, 8.1, 8.6, 9.1, 9.6], "epsilon_2": [0.002, 0.007, 0.034, 0.123, 0.397, 0.721, 1.253, 1.593, 1.782]}, "notes_on_the_results": {"remarks": ["HSE06's highest filled and lowest empty levels at Γ, which may be a defect's, lie 6.29, 6.00, 5.83, 5.53 eV apart in the cells. It puts the six levels on each side of the gap 1.20 eV further apart, on average, than r²SCAN+U does.", "Tauc's line is fitted to the cells' mean r²SCAN+U spectrum of independent electrons, raised by that much, where α is 30,000 to 200,000 cm⁻¹. α first reaches 10,000 cm⁻¹ at 6.80 eV and 100,000 cm⁻¹ at 7.85 eV.", "The cells' own indices are 1.582, 1.616, 1.627, 1.600, and those cells' mean density is 3.194 g/cm³."]}, "run_times": ["melt and quench on the learned potential PET-MAD-S 1.6 (with VASP's single points, to correct its pressure), 6 runs (96 to 104 atoms): 3,174 to 5,737 s each on 4 vCPUs (AMD EPYC, Intel Xeon).", "r²SCAN+rVV10 relaxation in VASP, 6 runs (96 to 104 atoms): 253 to 920 s each on 16 vCPUs (AMD EPYC).", "r²SCAN response to a field in VASP, 4 runs (96 to 104 atoms): 1,295 to 2,227 s each on 16 vCPUs (AMD EPYC).", "r²SCAN response to a field in VASP (again, by damped steps, as the Born charges had missed their sum rule), 2 runs (99 atoms): 2,414 to 3,061 s each on 16 vCPUs (AMD EPYC).", "r²SCAN+rVV10 force constants in VASP, 4 runs (96 to 104 atoms): 592 to 886 s each on 16 vCPUs (AMD EPYC).", "r²SCAN+rVV10 elastic constants in VASP, 6 runs (96 to 104 atoms): 725 to 1,534 s each on 16 vCPUs (AMD EPYC, Intel Xeon).", "HSE06 levels in VASP, 4 runs (96 to 104 atoms): 158 to 246 s each on 16 vCPUs (AMD EPYC, Intel Xeon).", "r²SCAN+U levels in VASP, 4 runs (96 to 104 atoms): 137 to 194 s each on 4 vCPUs (AMD EPYC, Intel Xeon).", "r²SCAN+U optical spectrum in VASP, 4 runs (96 to 104 atoms): 631 to 815 s each on 16 vCPUs (AMD EPYC)."]}